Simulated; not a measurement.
{"formula": "Ba2GaNbO6", "space_group": "Fm-3m", "property": "point defect", "of": {"defect": "Nb vacancy"}, "method": {"name": "HSE06 supercell at one k-point, with the atoms held where r²SCAN left them after a search in PBEsol, and corrected for its size", "program": "VASP 6.6.1, with our DFT code for the band gap and the permittivities, and pydefect 0.10.1 for the correction"}, "notes": ["Only the nearest neighbours are listed, so longer bonds may be left out.", "The remaining notes are on the crystal's structure and ground state.", "In a wide-gap oxide of Ti, V, Nb, Ta, Mo or W, the gap in r²SCAN is typically 0 to 15% below the measured edge of absorption, by our tests."], "caution": "Some of these results are doubtful; see the notes after them.", "values": {"host_band_gap_eV": 4.81, "stable_charges": null, "transition_levels": [{"charges": "+3/+2", "above_valence_band_eV": 1.34, "below_conduction_band_eV": 3.47}, {"charges": "+2/0", "above_valence_band_eV": null, "below_conduction_band_eV": null}, {"charges": "0/-1", "above_valence_band_eV": 1.78, "below_conduction_band_eV": 3.03}, {"charges": "-1/-2", "above_valence_band_eV": 1.83, "below_conduction_band_eV": 2.98}, {"charges": "-2/-5", "above_valence_band_eV": 1.91, "below_conduction_band_eV": 2.9}]}, "structure": {"cell": {"a": 8.064}, "sites": [["Ba", "8c", 0.25, 0.25, 0.25], ["Ga", "4a", 0, 0, 0], ["Nb", "4b", 0.5, 0.5, 0.5], ["O", "24e", 0.2516, 0, 0]], "relaxed_in": "r²SCAN", "starting_structure": "a calculated one from the Alexandria database"}, "ground_state": {"method": "r²SCAN", "program": "our DFT code", "energy_above_hull_meV_per_atom": 0, "magnetic_order": "none"}, "notes_on_the_results": {"notes": ["Charges from +3 to −5 were calculated, in a supercell of 60 atoms whose images lie 9.9 Å apart. There, at one mean-value k-point, away from Γ, VASP relaxed 67 defect structures with PBEsol, and then, with r²SCAN, the best at each charge that the defect held. A relaxation stops, often at its first step in the second functional, once it is predicted to gain under 4 meV more in the first or 8 meV in the second, and that gain is counted. One that runs out of steps may have up to 50 meV left. The size correction (after Kumagai and Oba) uses a static permittivity of 33.", "VASP then ran HSE06 on ten of the defect's structures and on the perfect cell, with the atoms held. Those are the states that were stable in r²SCAN or might become so, and the hybrid hasn't tested any other charge. The valence-band top is the perfect cell's highest level, moved by r²SCAN's step from its k-point to the true top, and the gap of 4.8 eV is HSE06's by our DFT code.", "The study in r²SCAN has these doubts. The closed shell at a charge of +1 came out unstable beside a stable open one, from whose structure it wasn't started. So a lower form or spin of it may have been missed, and its energy and levels aren't settled. With the Fermi level at the conduction-band bottom, Ga on Nb's site and a distant vacancy of Ga together may cost less, so there this vacancy may turn into such a pair. The hybrid ran only on its structures, so a level beside a charge of +1 isn't settled here either.", "A hybrid can put a charge's structures and spins in another order than r²SCAN does, and tends to favour bonds between anions. So any other one that r²SCAN had relaxed was to be repeated too, if by r²SCAN's differences of energy it would come within 0.2 eV of being stable in HSE06, or within 0.8 eV where it has more such bonds than r²SCAN's choice. That added two runs, at a charge of +3 and −1. For the charge of +3, a state with one more such bond lies 0.43 eV below the first one that HSE06 ran, and takes its place. r²SCAN had put it about as low as its own choice.", "As the Fermi level rises through the gap, the defect's charge seems to go from +3 to +2, then 0, then −1, then −2, then −5. (+3/+2) lies 1.34 eV above the valence-band top and 3.47 eV below the conduction-band bottom. (+2/0) isn't settled, and came out 1.34 eV above the valence-band top and 3.47 eV below the conduction-band bottom. It takes more than one electron at once (negative U), and there the charge +1 lies 0.26 eV higher. (0/−1) lies 1.78 eV above the valence-band top and 3.03 eV below the conduction-band bottom. (−1/−2) lies 1.83 eV above the valence-band top and 2.98 eV below the conduction-band bottom. (−2/−5) lies 1.91 eV above the valence-band top and 2.90 eV below the conduction-band bottom. It takes more than one electron at once (negative U), and there the charge −3 lies 1.21 eV higher and −4 lies 0.29 eV higher.", "At a charge of −5, its 6 nearest O (at first 2.00 Å away) move about 0.25 Å outwards. At a charge of −2, with one unpaired electron and 93% of the atoms' spin on two O, its 6 nearest O (at first 2.00 Å away) move by up to 0.3 Å outwards and 0.6 Å inwards, and two O have formed a bond of 1.35 Å. At a charge of −1, one O atom nearby moves 1.6 Å towards the site, and then has 2 O at 1.47 Å. At a charge of 0, with one unpaired electron and 89% of the atoms' spin on three O, one O atom nearby moves 1.6 Å, into the empty site, and then has 2 O at 1.38 Å. At a charge of +2, with one unpaired electron and 77% of the atoms' spin on two O, one O atom nearby moves 1.6 Å, and then has 2 O at 1.41 to 1.46 Å, while one other O atom moves 1.3 Å, and 5 atoms have between them formed 3 O–O bonds of 1.38 to 1.46 Å. At a charge of +3, one O atom nearby moves 1.7 Å, and then has 2 O at 1.47 Å, while one other O atom moves 1.7 Å, and 6 atoms have between them formed 4 O–O bonds of 1.47 Å.", "At a charge of 0, HSE06 leaves a force of 1.7 eV/Å, net of any in the perfect cell, on an atom, so that state might gain up to some tenths of an eV by relaxing.", "Where this defect's charge is +3, +2 or +1, an atom has left its site, or a carrier lies some way off, so the defect has no clear centre. The size correction's point charge is then put at whichever of several places, among the defect's parts, makes the correction largest. One point charge describes so extended a defect only roughly, so those energies and their levels are less sure.", "At a charge of −3 or above, the vacancy's holes can bond the anions around it in many ways. So further starting structures brought those anions together, or moved one towards the empty site. The most promising new structures, if any, were also relaxed in r²SCAN, and count where it finds them clearly lower. A still lower one isn't ruled out. At a charge of −5 the correction for the cell's size is 2.9 eV. It takes the charge as a point, and hasn't been tested here at so high a charge, so what rests on that state is less sure than usual.", "The charge −1 is stable by only 0.03 eV, which is within this method's error, so it may not be stable at all. In such a compound of Nb, HSE06's gap may be too wide as well as too narrow, and the levels' depths err with it.", "Separate calculations, on this crystal or similar ones, suggest that, at a charge of −3, −4 or −5, the vacancy may have a lower structure than this search found, in which an atom of another element has left its own site for the empty one. So a level may be off by some tenths of an eV. The values and notes are for the structures that were found, which may persist behind a barrier that wasn't calculated."], "on_the_method": {"known_error": "This sort of defect wasn't checked systematically, but donors' levels deeper than 0.1 eV were 0.3 eV from measured ones on average, and anion vacancies' 0.5 eV."}}, "run_times": {"this_property": ["Our DFT code, r²SCAN single point (10 atoms, 4×4×4 k-mesh): 5 s on 4 vCPUs (Intel Xeon).", "Our DFT code, HSE06 single point with band energies (10 atoms, 4×4×4 k-mesh, bands at 1 k-point): 11 s on 16 vCPUs (AMD EPYC).", "Our DFT code, r²SCAN single point with band energies (10 atoms, 5×5×5 k-mesh, bands at 4 k-points): 5 s on 4 vCPUs (Intel Xeon).", "Our DFT code, r²SCAN DFPT Γ-point phonons, permittivity and Born charges with their ground state (10 atoms, 4×4×4 k-mesh, further k-points of its own for the field's response): 54 s on 4 vCPUs (Intel Xeon).", "pydefect, finite-size charge corrections, 97 runs: 1 to 6 s each on 4 vCPUs, summing to 3.7 min.", "Its runs, timed or not, include those on the perfect crystal, and the semilocal search for the defect's structures."]}}